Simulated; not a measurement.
{"formula": "Hg3AsS4Cl", "space_group": "P6_3mc", "property": "relaxed structure and ground state", "method": {"name": "LDA", "program": "dft", "in_general": "The crystal is relaxed with density functional theory in a plane-wave PAW code, using LDA, the local density approximation, with spin. DFT starts from a learned potential's guess (PET-MAD or PET-OMat) where that lies near the starting structure, and from the starting structure too where the guess goes far. A few collinear magnetic orders are tried wherever a moment survives, and the relaxation keeps the starting symmetry unless such an order lowers it. All this is at 0 K, for perfectly ordered crystals, without zero-point energy, spin–orbit coupling, a Hubbard U or long-range dispersion forces.", "caveats": ["Its PAW files were made for PBE, and in tests two programs' LDA formation energies typically differed by 0.01 eV per atom, and by 0.02 in oxides."]}, "structure": {"cell": {"a": 7.387, "c": 8.62}, "sites": [["Hg", "6c", 0.4963, 0.5037, 0], ["As", "2a", 0, 0, 0.0255], ["S", "2b", "1/3", "2/3", 0.1458], ["S", "6c", 0.1491, 0.8509, 0.3801], ["Cl", "2b", "1/3", "2/3", 0.7186]], "relaxed_in": "LDA", "starting_structure": "a measured one from the Crystallography Open Database", "before_relaxation": {"space_group": "P6_3mc", "cell": {"a": 7.431, "c": 9.003}, "sites": [["Hg", "6c", 0.4959, 0.5041, 0], ["As", "2a", 0, 0, 0.0227], ["S", "2b", "1/3", "2/3", 0.1387], ["S", "6c", 0.1486, 0.8514, 0.3859], ["Cl", "2b", "1/3", "2/3", 0.7193]]}}, "values": {"volume_Å3_per_atom": 22.63, "density_g_per_cm3": 6.85, "formation_energy_eV_per_atom": -0.301, "band_gap_eV": 1.28, "least_direct_gap_eV": 1.76, "magnetic_order": "none"}, "measured": ["Measured at an unlisted temperature: a = 7.431 Å and c = 9.003 Å (Inorganic Chemistry, 2000; COD 4321633). The relaxed volume is 5.4% smaller. In the measured cell, the relaxed fractional coordinates put every atom within 0.08 Å of its measured place."], "notes_on_the_results": {"notes": ["Relaxed Hg₃AsS₄Cl: space group P6_3mc, 18 atoms in the primitive cell, 22.63 Å³ per atom, 6.85 g/cm³", "Neighbours: Hg has 3 S (1 at 2.43 and 2 at 2.50 Å) and 2 Cl at 2.88 and 3.20 Å. As has 3 S at 2.28 Å [AsS₃ trigonal pyramid]. S1 has 3 Hg at 2.43 Å. S2 has 1 As at 2.28 Å and 2 Hg at 2.50 Å. Cl has 6 Hg (3 at 2.88 and 3 at 3.20 Å). The shortest Hg–Hg distance is 3.61 Å.", "Formation energy: −0.301 eV per atom, from solid Hg (space group R-3m), grey As (space group R-3m), orthorhombic S₈ (space group Fddd) and Cl₂ molecules.", "Magnetism: no moments survive from a start with parallel spins.", "Band gap (LDA): 1.28 eV, indirect, from K to a point near k = (0, 0, 0.33). The least direct gap is 1.76 eV, at a point near k = (0, 0, 0.33). Here k is in the reciprocal axes of the conventional cell."]}, "run_times": {"this_calculation": ["The learned potential PET-MAD, first guess at the structure, which DFT may not use (18 atoms): 10 s on 4 vCPUs (AMD EPYC).", "LDA single point (18 atoms, 3×3×3 k-mesh, spin-polarised): 18 s on 4 vCPUs (AMD EPYC).", "LDA relaxation (18 atoms, 3×3×3 k-mesh, 8 steps): 29 s on 4 vCPUs (AMD EPYC).", "LDA relaxation (18 atoms, 5×5×5 k-mesh, 2 steps): 6 s on 16 vCPUs (AMD EPYC).", "LDA single point with band energies, 2 runs (18 atoms, 3×3×3 k-mesh): 16 s (bands at 24 k-points) and 34 s (bands at 34 k-points) on 4 vCPUs (AMD EPYC).", "Together these used 8.7 vCPU-minutes."]}}